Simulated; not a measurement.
{"formula": "V6O13", "space_group": "C2/m", "property": "the elastic constants, and the bulk, shear and Young's moduli", "method": {"name": "small strains, starting from the crystal as relaxed in revPBE", "program": "our DFT code", "run_in": "revPBE", "as_run": ["Our DFT code strained the relaxed crystal, in revPBE."], "by_quantity": ["bulk modulus: revPBE, Hill's mean"], "in_general": "The cell is strained slightly along each independent direction, its atoms are relaxed, and the elastic constants are read from the stresses, in the ground state's own method and magnetic order. The moduli are Hill's means for a dense polycrystal at 0 K. They say how a perfect crystal gives at first, and nothing of when it yields or breaks. Our DFT code, VASP or ABINIT gives the forces and stresses, and our own scripts fit the constants to them. Outside our DFT code they also relax the atoms, and they correct VASP's stress for its cutoff.", "caveats": ["The ground state's runs didn't search the filling of the open d or f shell, so a state of lower energy, perhaps with a gap, may have been missed."]}, "notes": ["Our DFT code strained the relaxed crystal, in revPBE."], "caution": "Some of these results are doubtful; see the notes after them.", "values": {"bulk_modulus_in_GPa": 129, "shear_modulus_in_GPa": 56, "Young's_modulus_in_GPa": 146}, "structure": {"cell": {"a": 11.975, "b": 3.693, "c": 10.427, "beta": 100.67}, "sites": [["V", "4i", 0.0886, 0, 0.6435], ["V", "4i", 0.1466, 0, -0.0021], ["V", "4i", 0.208, 0, 0.3576], ["O", "2a", 0, 0, 0], ["O", "4i", 0.0625, 0, 0.4029], ["O", "4i", 0.1127, 0, 0.8057], ["O", "4i", 0.1752, 0, 0.1972], ["O", "4i", 0.2535, 0, 0.5994], ["O", "4i", 0.3204, 0, 0.9991], ["O", "4i", 0.3784, 0, 0.3822]], "relaxed_in": "revPBE", "starting_structure": "a measured one from the Crystallography Open Database"}, "notes_on_the_results": {"notes": ["Elastic constants in GPa (atoms relaxed under strains of about 2%, x along a and y in the plane of a and b): C₁₁ = 262, C₁₂ = 152, C₁₃ = 84.4, C₂₂ = 311, C₂₃ = 89.5, C₃₃ = 115, C₄₄ = 57.0, C₅₅ = 58.9, C₆₆ = 53.0, C₁₅ = 3.9, C₂₅ = −0.1, C₃₅ = 3.9, C₄₆ = −1.4.", "A polycrystal, by Hill's mean: bulk modulus 129 GPa, shear modulus 55.6 GPa, Young's modulus 146 GPa, Poisson's ratio 0.31. The crystal is so anisotropic that the mean is only a rough guide, since Reuss's and Voigt's bounds put the bulk modulus between 110 and 149 GPa.", "A strain moves atoms by up to 0.06 Å, so a constant may depend on the strain's size."]}, "run_times": {"this_calculation": ["Our DFT code, revPBE relaxation in a fixed cell for the elastic constants, 9 runs (19 atoms, 1,125 k-points, spin-polarised): from 3.5 min (5 steps) to 37 min (10 steps) on 16 vCPUs, summing to 2.3 h.", "Our DFT code, revPBE single point for the elastic constants (19 atoms, 1,125 k-points, spin-polarised): 95 s on 16 vCPUs (AMD EPYC).", "Together these used 36 vCPU-hours."]}}